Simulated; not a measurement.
{"formula": "Cu2HgSiTe2Se2", "space_group": "C2", "property": "point defect", "of": {"defect": "Te vacancy"}, "method": {"name": "DD-RSH-CAM supercell at one k-point, with the atoms held where r²SCAN+rVV10 left them after a search in PBEsol, and corrected for its size", "program": "VASP 6.6.1, with our DFT code for the band gap and the permittivities, and pydefect 0.10.1 for the correction", "known_error": "Seven anion vacancies' levels were 0.2 eV from measured ones on average."}, "notes": ["Those differ slightly, which adds to the error of any difference between the runs, and can by itself fail a check.", "The remaining notes are on the crystal's structure and ground state.", "r²SCAN+rVV10 puts Cu's and Ag's filled d levels too high, so such a compound's gap is typically 0.6 to 1.1 eV too narrow, and can close."], "caution": "Some of these results are doubtful; see the notes after them.", "values": {"host_band_gap_eV": 1.09, "stable_charges": [0, -1], "transition_levels": [{"charges": "0/-1", "above_valence_band_eV": 0.91, "below_conduction_band_eV": 0.18}]}, "structure": {"cell": {"a": 12.661, "b": 5.932, "c": 5.909, "beta": 116.7}, "sites": [["Cu", "4c", 0.2499, 0, 0.2774], ["Hg", "2a", 0, 0.507, 0], ["Si", "2b", 0, 0.0332, 0.5], ["Te", "4c", 0.1391, 0.7859, 0.8607], ["Se", "4c", 0.1297, 0.2366, 0.4011]], "relaxed_in": "r²SCAN+rVV10", "starting_structure": "a calculated one from the Open Quantum Materials Database"}, "ground_state": {"method": "r²SCAN+rVV10", "program": "our DFT code", "energy_above_hull_meV_per_atom": 31, "magnetic_order": "none"}, "notes_on_the_results": {"notes": ["Charges from +2 to −2 were calculated, in a supercell of 48 atoms whose images lie 11.0 Å apart. There, at one mean-value k-point, away from Γ, VASP relaxed 16 defect structures with PBEsol, and then, with r²SCAN+rVV10, the best at each charge that the defect held. A relaxation stops, often at its first step in the second functional, once it is predicted to gain under 4 meV more in the first or 8 meV in the second, and that gain is counted. One that runs out of steps may have up to 50 meV left. The size correction (after Kumagai and Oba) uses a static permittivity of 12.4 to 15.8 by axis, from our DFT code's perturbation theory with r²SCAN. That functional gives this crystal a direct gap of only 0.25 eV, so the permittivity is a rough one, from a coarse k-mesh that avoids the points of high symmetry.", "VASP then ran DD-RSH-CAM on five of the defect's structures and on the perfect cell, with the atoms held. Those are the states that were stable in r²SCAN or might become so, and the hybrid hasn't tested any other charge. The valence-band top is the perfect cell's highest level, moved by r²SCAN's step from its k-point to the true top, and the gap of 1.1 eV is DD-RSH-CAM's by our DFT code. These values leave out spin–orbit coupling, which narrows the ground state's gap by 0.06 eV. DD-RSH-CAM's share of exact exchange falls from 100% at short range to 8% at long range, which is the inverse of the crystal's electronic permittivity, and is half way between at 0.4 Å. In our tests DD-RSH-CAM gives Cu₂O its measured gap, but makes those of CuCl, CuBr and CuI 0.5 to 0.8 eV too wide.", "As the Fermi level rises through the gap, the defect's charge goes from 0 to −1. (0/−1) lies 0.91 eV above the valence-band top and 0.18 eV below the conduction-band bottom. No positive state was found to be stable in the gap (though the crossing (+2/0) lies only 0.04 eV inside the valence band).", "Counting from the valence-band top, the study from r²SCAN+rVV10's energies, in HSE06's gap of 0.8 eV, has (0/−1) at 0.50 eV. That puts (0/−1) 0.34 eV below HSE06's conduction-band bottom.", "At a charge of 0, one Hg atom nearby moves 1.8 Å towards the site, and then has 1 Si at 2.57 Å and 1 Te at 3.01 Å. At a charge of −1, with one unpaired electron and 49% of the atoms' spin on one Si, one Hg and one Te, one Hg atom nearby moves 2.7 Å, into the empty site, and then has 1 Si at 2.67 Å and 2 Cu at 2.69 to 2.72 Å.", "At a charge of −1 it has in effect become Hg on Te's site beside a vacancy of Hg. No barrier to that change was calculated, so a plain vacancy may persist, with other levels. Only the nearest neighbours are listed, so longer bonds may be left out."]}, "run_times": {"this_property": ["Our DFT code, r²SCAN DFPT permittivity and Born charges with their ground state (8 atoms, 200 k-points, 9×9×9 k-mesh for the density and further k-points of its own for the field's response): 2.8 min on 16 vCPUs (AMD EPYC).", "Our DFT code, RPA@r²SCAN dielectric matrix at one q-point with its ground state (8 atoms, 4 k-points, 827 empty bands, 150 eV screening cutoff): 37 s on 16 vCPUs (AMD EPYC).", "Our DFT code, DD-RSH-CAM single point (8 atoms, 75 k-points): 2.2 min on 16 vCPUs (AMD EPYC).", "Our DFT code, DD-RSH-CAM's screened stand-in single point with band energies (8 atoms, 75 k-points, bands at 1 k-point): 2.5 min on 16 vCPUs (AMD EPYC).", "Our DFT code, r²SCAN single point, 2 runs (8 atoms): 9 s (48 k-points) and 23 s (200 k-points) on 4 vCPUs (AMD EPYC).", "Our DFT code, r²SCAN single point with band energies (8 atoms, 135 k-points, bands at 172 k-points): 20 s on 16 vCPUs (AMD EPYC).", "Our DFT code, r²SCAN single point with band energies (8 atoms, 135 k-points, bands at 5 k-points): 14 s on 4 vCPUs (AMD EPYC).", "Our DFT code, HSE06 single point with band energies, 2 runs (8 atoms, 75 k-points): 95 s (bands at 1 k-point) and 2.4 min (bands at 5 k-points) on 16 vCPUs (AMD EPYC).", "Our DFT code, HSE06 single point (8 atoms, 75 k-points): 59 s on 16 vCPUs (AMD EPYC).", "Our DFT code, r²SCAN single point with band energies (8 atoms, 5×5×5 k-mesh, bands at 4 k-points): 13 s on 4 vCPUs (AMD EPYC 9R45).", "Our DFT code, r²SCAN DFPT permittivity and Born charges with their ground state (8 atoms, 50 k-points): 7.2 min on 4 vCPUs (AMD EPYC 9R45).", "Our DFT code, r²SCAN DFPT Γ-point phonons with their ground state (8 atoms, 50 k-points): 57 min on 4 vCPUs (Intel Xeon 6975P-C).", "pydefect, finite-size charge corrections, 20 runs: 2 to 4 s each on 4 vCPUs (AMD EPYC), summing to 51 s.", "Its runs, timed or not, include those on the perfect crystal, and the semilocal search for the defect's structures."]}}